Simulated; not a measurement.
{"formula": "CsCl", "space_group": "Pm-3m", "property": "sound speeds, the Debye temperature, and rough estimates of the thermal conductivity", "method": {"name": "Christoffel's equation for sound, starting from the crystal as relaxed in rev-vdW-DF2", "program": "VASP 6.6.1", "run_in": "rev-vdW-DF2", "by_quantity": ["Debye temperature, longitudinal speed of sound, transverse speed of sound: rev-vdW-DF2, from the elastic constants"], "in_general": "The elastic constants, from strained cells in the ground state's own method, give the speeds and the Debye temperature. Cahill's model gives the conductivity of a glass, and Slack's formula a rough one for the crystal, with no scattering calculated and the anharmonicity guessed from Poisson's ratio. In our test on 51 measured crystals, with r²SCAN's elastic constants, Slack's was typically off by a factor of 2.6, either way. The ground state's own program gives the stresses. Our own scripts fit the elastic constants to them, and apply the published formulas."}, "structure": {"cell": {"a": 4.097}, "sites": [["Cs", "1a", 0, 0, 0], ["Cl", "1b", 0.5, 0.5, 0.5]], "relaxed_in": "rev-vdW-DF2", "starting_structure": "a measured one from the Crystallography Open Database"}, "values": {"longitudinal_sound_speed_of_a_polycrystal_in_km/s": 2.92, "shear_sound_speed_of_a_polycrystal_in_km/s": 1.7, "Debye_mean_of_the_sound_speeds_in_km/s": 1.88, "highest_sound_speed_in_any_direction_in_km/s": 3.06, "lowest_sound_speed_in_any_direction_in_km/s": 1.59, "acoustic_impedance_of_a_polycrystal_in_MRayl": 11.9, "Debye_temperature_from_the_elastic_constants_in_K": 172, "least_lattice_thermal_conductivity_at_300_K_by_Cahill's_model_in_W/(m_K)": 0.33, "lattice_thermal_conductivity_at_300_K_by_Slack's_formula_in_W/(m_K)": 4.3}, "notes_on_the_results": {"notes": ["Sound, from the elastic constants by VASP's rev-vdW-DF2: in a polycrystal 2.92 km/s lengthwise and 1.70 in shear, from a bulk modulus of 19.1 GPa, a shear modulus of 11.7 GPa and a density of 4.06 g/cm³. Its acoustic impedance is 11.9 MRayl.", "The three waves' speeds in km/s are 3.06, 1.59 and 1.59 along a. Over all directions they range from 1.59 to 3.06.", "Debye temperature: 172 K, from a mean speed of 1.88 km/s, which is over the single crystal's directions and weights the slowest waves most.", "Cahill's model gives 0.33 W/(m K) at 300 K for the conductivity that its lattice would have as a glass, which is roughly the least that it could have.", "Slack's formula gives 4.3 W/(m K) at 300 K, for 2 atoms in the primitive cell and a Grüneisen parameter of 1.48, which is only guessed from Poisson's ratio, 0.25. No scattering of phonons was calculated."]}, "run_times": {"this_calculation": ["The learned potential PET-OMat, finite-difference Hessian to precondition DFT's relaxation, 2 runs (2 atoms): 1 s each on 4 vCPUs (AMD EPYC).", "VASP, rev-vdW-DF2 relaxation in a fixed cell for the elastic constants, 2 runs (2 atoms, 256 k-points, 1 step): 17 to 22 s each on 16 vCPUs (AMD EPYC).", "Together these used 11 vCPU-minutes."]}}